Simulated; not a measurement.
{"formula": "AgNiIrF6", "space_group": "P-31c", "property": "refractive index and optical absorption", "method": {"name": "r²SCAN+U by independent particles, moved to HSE06's gap, without excitons, local fields, phonons or spin–orbit coupling", "program": "dft", "known_error": "We have no test on magnets, and in our tests on 54 other crystals with direct gaps over 1.2 eV, it missed the refractive index measured below the gap by 3% on average."}, "notes": ["In a magnet one shift for all transitions is crude, and those within an ion's own shell, which colour many such crystals, are missing. If p, d or f levels of Ir form a band edge, spin–orbit coupling mixes them, which can brighten a weak or forbidden transition, though not one that parity forbids.", "Spin–orbit coupling, which is left out, narrows the band gap by an estimated 0.32 eV, and may move the onsets by as much.", "The onsets share the error of HSE06's gap. In our tests on 44 magnetic insulators of 3d metals, HSE06 missed the measured gap, mostly an edge of absorption, by 0.7 eV on average, and was usually too wide.", "The remaining notes are on the crystal's structure and ground state.", "In our tests on five chlorides and bromides, the gap in r²SCAN with a U was up to 1.5 eV too narrow. We have tested no fluoride, whose gap may be several eV too narrow.", "With spin–orbit coupling a gap in r²SCAN+U is usually too narrow, so it needn't be nearer the real one than the gap without.", "r²SCAN+U can choose the wrong magnetic order, or give one to a crystal that really has none."], "caution": "The crystal's structure or ground state is in some doubt; see the notes after the results.", "structure": {"cell": {"a": 5.334, "c": 10.361}, "sites": [["Ag", "2b", 0, 0, 0], ["Ni", "2c", "1/3", "2/3", 0.25], ["Ir", "2d", "2/3", "1/3", 0.25], ["F", "12i", -0.0001, 0.3557, 0.6482]], "relaxed_in": "r²SCAN+U (U = 2.4 eV on Ni)", "starting_structure": "a calculated one from the Alexandria database"}, "values": {"refractive_index_at_long_wavelengths": 1.65, "electronic_permittivity": 2.72, "refractive_index_at_589_nm": 1.67, "refractive_index_at_589_nm_by_polarisation": {"across c": 1.68, "along c": 1.65}, "birefringence_at_long_wavelengths": 0.031, "birefringence_at_589_nm": 0.032, "abbe_number": 37, "onset_of_direct_absorption_at_1_per_μm_eV": 4.19, "onset_above_band_gap_eV": 0.3, "onset_of_direct_absorption_at_10_per_μm_eV": 4.56, "direct_absorption_at_589_nm_per_μm": 0, "efficiency_of_an_ideal_solar_cell_0.5_μm_thick_by_direct_absorption_percent": 0.0}, "ground_state": {"method": "r²SCAN+U", "program": "dft", "energy_above_hull_meV_per_atom": 51, "magnetic_order": "antiferromagnetic", "kind_of_order_is_decided_in_this_method": false}, "notes_on_the_results": {"notes": ["Every transition is moved up by 1.53 eV, which makes the least direct gap 3.89 eV, as in HSE06. That is also its band gap.", "The transition across r²SCAN+U's least direct gap, at Γ, is forbidden or nearly so: its Kane energy 2|p|²/m is under 0.01 eV. No transition at that point up to 3.0 eV higher has a mean Kane energy of 1 eV.", "Direct absorption that is under 1 per μm, but can still matter in a thick piece, begins at the least direct gap of 3.89 eV.", "The polarisations' onsets lie close together: their spread, from where one reaches 1 per μm to where all do, is 0.03 eV.", "Up to 11 eV, the mean ε₂, smoothed by 0.1 eV, has peaks of 0.71 at 4.6 eV, 1.6 at 5.5 eV, 0.54 at 7.5 eV and 4.7 at 9.6 eV.", "The remaining notes are on the crystal's structure and ground state.", "The magnetic order is undecided, since the lowest states are too close to rank with confidence.", "The gap depends on the order: in r²SCAN+U and on the same k-points, another state, with a net moment of 2.0 μB per formula unit, has a gap that is 0.05 eV narrower."]}, "run_times": {"this_property": ["HSE06 single point with band energies (18 atoms, 32 k-points, bands at 2 k-points, spin-polarised): 77 s on 16 vCPUs (AMD EPYC).", "r²SCAN+U single point with independent-particle optics, 2 runs (18 atoms, 196 k-points, spin-polarised): 48 s (1 k-point for the optics, 47 empty bands) and 11 min (75 empty bands, k·p interpolation between the k-points) on 16 vCPUs (AMD EPYC).", "Together these used 3.4 vCPU-hours."]}}